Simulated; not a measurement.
{"formula": "SrPdAgIn", "space_group": "R3m", "property": "Bader charges", "method": {"name": "r²SCAN, with Bader's analysis of the density", "program": "our DFT code", "known_error": "In our tests on over 100 crystals, our DFT code's and VASP's mean charges of an element differed by 0.01 e in the median, and by about 0.3 e at most, in perchlorates, where our DFT code's match a calculation with all the electrons."}, "notes": ["A Bader charge is not an oxidation state: in a salt it's usually smaller, and in an alloy it also counts how the atoms share the space.", "Our own script averages the atoms' charges, and gives any maximum of the density on a bond between two like atoms of a non-metal or metalloid to those atoms.", "Electrons between the atoms, as in an electride, count as an atom's unless the density has a maximum there."], "values": {"mean_charges_e": {"Sr": 1.4, "Pd": -0.94, "Ag": -0.58, "In": 0.12}, "mean_basin_volumes_Å3": {"Sr": 21.2, "Pd": 27.0, "Ag": 26.7, "In": 25.9}}, "structure": {"cell": {"a": 4.708, "c": 15.745}, "sites": [["Sr", "3a", 0, 0, 0], ["Pd", "3a", 0, 0, 0.1957], ["Ag", "3a", 0, 0, 0.799], ["In", "3a", 0, 0, 0.5144]], "relaxed_in": "r²SCAN", "starting_structure": "a calculated one from the Alexandria database"}, "ground_state": {"method": "r²SCAN", "program": "our DFT code", "energy_above_hull_meV_per_atom": 53, "magnetic_order": "none"}, "run_times": {"this_property": ["Our DFT code, r²SCAN single point with Bader charges (4 atoms, 2,646 k-points): 35 s on 4 vCPUs (AMD EPYC)."]}}